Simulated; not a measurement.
{"formula": "Ta3VSe8", "space_group": "R-3m", "property": "electric field gradients and quadrupole couplings", "method": {"name": "r²SCAN+rVV10", "program": "dft", "known_error": "In our tests on 74 crystals, none a known magnet or with a U, 83 quadrupole couplings lay typically 10% from the measured ones, but small ones can be far off, and in four salts with nearly degenerate d orbitals Fe's Mössbauer splittings were mostly 1.6 to 3 times too large."}, "notes": ["The gradients are for atoms at rest. Vzz is the tensor's principal value of largest size. A coupling is the size of eQVzz/h, for the isotope's tabulated quadrupole moment Q (Stone, IAEA, INDC(NDS)-0833, 2021). A site's number counts its element's sites in the structure's order.", "Spin–orbit coupling is left out, which can move the gradients at and beside Ta. In our tests it moved some heavy elements' by next to nothing, and Bi's in Bi₂Se₃ by over half.", "The remaining notes are on the crystal's structure and ground state.", "Without a U, r²SCAN+rVV10 can turn an insulating sulfide or selenide with moments into a metal, as r²SCAN did GaV₄S₈ in our tests, though most such metals had no gap in HSE06 either.", "r²SCAN+rVV10 can give a metal moments that are too large, or that the real one lacks, and can choose the wrong order."], "caution": "Some of these results are doubtful; see the notes after them.", "structure": {"cell": {"a": 7.005, "c": 19.15}, "sites": [["Ta", "9d", 0.5, 0, 0.5], ["V", "3b", 0, 0, 0.5], ["Se", "6c", 0, 0, 0.2514], ["Se", "18h", 0.1654, 0.8346, 0.5829]], "relaxed_in": "r²SCAN+rVV10", "starting_structure": "a calculated one from the Alexandria database"}, "values": {"sites": {"Ta": {"Vzz_1e21_V_per_m2": -17.1, "asymmetry": 0.18, "isotope": "181Ta", "quadrupole_coupling_size_MHz": 1309, "highest_NQR_line_MHz": 280}, "V": {"Vzz_1e21_V_per_m2": -3.35, "asymmetry": 0.1, "Vzz_axis": "along c", "isotope": "51V", "quadrupole_coupling_size_MHz": 4.22, "highest_NQR_line_MHz": 0.902}, "Se1": {"Vzz_1e21_V_per_m2": -4.65, "asymmetry": 0.03}, "Se2": {"Vzz_1e21_V_per_m2": -3.54, "asymmetry": 0.48}}}, "ground_state": {"method": "r²SCAN+rVV10", "program": "dft", "energy_above_hull_meV_per_atom": 11, "magnetic_order": "antiferromagnetic"}, "notes_on_the_results": {"notes": ["By Löwdin's projections, V's d orbitals hold 3.80 electrons, and dxy + dx²−y² − (dxz + dyz)/2 − dz² is −0.10, with z along the axis of Vzz. These counts move charge from anions to cations, so they compare only between sites with like neighbours, and to about 0.03 electron. A positive imbalance makes Vzz more positive, but uneven p orbitals, which aren't counted, often outweigh it.", "At Ta, Se1 and Se2, a coarser mesh of k-points may change the gradient by up to a quarter, or by 0.04 × 10²¹ V/m² where it is small.", "The gradients are those of the magnetic state, whose order, uneven filling of the orbitals or slight distortion can give a site a gradient or an asymmetry that the structure's symmetry forbids. Where it makes a site's atoms differ, the largest is given. Vzz runs from −3.54 to −3.36 at Se2. An NQR line leaves out the hyperfine field of that order, which would split it.", "The remaining notes are on the crystal's structure and ground state.", "The crystal's relaxation began in space group C2/m with 12 atoms in the primitive cell, and ended within 0.03 Å of the higher symmetry of space group R-3m.", "A non-collinear magnetic order, of which none was calculated, is likely to be lower."]}, "run_times": {"this_property": ["r²SCAN+rVV10 single point with electric field gradients (24 atoms, 405 k-points, spin-polarised): 2.7 min on 32 vCPUs (AMD EPYC).", "r²SCAN+rVV10 single point with electric field gradients (24 atoms, 168 k-points, spin-polarised): 2.0 min on 16 vCPUs (AMD EPYC).", "r²SCAN+rVV10 single point (24 atoms, 168 k-points, spin-polarised): 2.9 min on 16 vCPUs (AMD EPYC).", "Together these used 2.7 vCPU-hours."]}}